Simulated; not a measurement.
{"formula": "SrLa3Ge8", "space_group": "P-4m2", "property": "plasma frequency and Fermi velocity", "method": {"name": "r²SCAN", "program": "The DFT code and BoltzTraP2 26.3.1", "known_error": "In our tests on 28 metals, its plasma frequencies missed the measured ones by 13% in the median and were mostly too high, most of all in the magnets Fe and FeSn, at 1.7 and 2.6 times the measured."}, "notes": ["BoltzTraP2 interpolated the bands from 1200 irreducible k-points. The sums over the Fermi surface are at 300 K, without spin–orbit coupling. The plasma frequency is Drude's, unscreened. All electrons are taken to have one mean free path λ, which isn't calculated. Correlations that make electrons heavier are left out."], "structure": {"cell": {"a": 4.425, "c": 14.985}, "sites": [["Sr", "1a", 0, 0, 0], ["La", "1c", 0.5, 0.5, 0.5], ["La", "2g", 0, 0.5, 0.2516], ["Ge", "2e", 0, 0, 0.4173], ["Ge", "2f", 0.5, 0.5, 0.0857], ["Ge", "2g", 0, 0.5, 0.6643], ["Ge", "2g", 0, 0.5, 0.8287]], "relaxed_in": "r²SCAN", "starting_structure": "a calculated one, made by putting other elements into a structure from the Materials Project or the Crystallography Open Database and relaxing it with the learned potential PET-OMat"}, "values": {"plasma_frequency_eV": 3.38, "rms_fermi_velocity_1e5_m_per_s": 4.73, "resistivity_times_mean_free_path_1e-16_ohm_m2": 22.1, "lowest_plasma_frequency_eV": 3.17, "highest_plasma_frequency_eV": 3.76, "resistivity_times_mean_free_path_along_best_axis_1e-16_ohm_m2": 19.4, "resistivity_times_mean_free_path_along_worst_axis_1e-16_ohm_m2": 23.7}, "ground_state": {"method": "r²SCAN", "program": "dft", "energy_above_hull_meV_per_atom": 26, "magnetic_order": "none"}, "notes_on_the_results": {"notes": ["The plasma frequency is 3.17 eV in the ab plane and 3.76 along c, with a root mean square of 3.38. On their own k-mesh, these sums have 0.48 states per eV and atom at the Fermi level.", "The resistivity times λ is 23.7 × 10⁻¹⁶ Ω m² in the ab plane and 19.4 along c, with a harmonic mean of 22.1."]}, "run_times": {"this_property": ["r²SCAN single point with band energies, 9 runs (12 atoms, 243 k-points): from 14 s (bands at 40 k-points) to 96 s (bands at 1,200 k-points) on 16 vCPUs (AMD EPYC), summing to 7.1 min.", "BoltzTraP2, band interpolation and Boltzmann transport, 5 runs (12 atoms, 6 bands): from 3 s (84 irreducible k-points) to 17 s (1,200 irreducible k-points) on 4 vCPUs (AMD EPYC), summing to 34 s.", "Together these used 1.9 vCPU-hours."]}}